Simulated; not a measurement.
{"formula": "SrCa2MnCl8", "space_group": "P2/m", "property": "orbital make-up of the electronic states", "method": {"name": "r²SCAN+U+rVV10 (U = 1.7 eV on Mn), with Löwdin's projections of the states", "program": "our DFT code", "known_error": "In our tests on eleven compounds of Cr to Ni, VASP's U, which acts on other orbitals than our DFT code's, gave the d states 1 to 9 points more of the valence edge, in one made the lowest empty state another band's, and moved the d states' centre up by up to 0.4 eV and the anion's p down by up to 0.6 in the five where those were compared, while another choice of orbitals often changes a share by 10 to 60% of itself."}, "notes": ["Our DFT code projects the states on free atoms' orbitals, made orthogonal by Löwdin's method, and our own script averages over energy, so counts and shares are approximate.", "A shell's centre is the mean energy of the middle 80% of its filled states, over all its element's atoms, and its marks are the means around their 10% and 90% points. Its count includes its share of the bonds, so a formally empty shell has one too.", "Energies are from the valence-band top, and states are counted down to −12 eV, or −17 for Cl 3p. A shell may have gaps between its marks, so its centre is a mean and needn't be a level. Weight in a distant band can pull a mark far out, and the centre too.", "The U lowers the filled states of the shell that it acts on and raises the empty ones, so these figures depend on its size.", "The shares of the highest filled and the lowest empty state are means over any states that are degenerate with them. Those within 0.3 eV can differ, since a flatter band nearby can outweigh that state.", "The rest of the states lies in shells that aren't named, such as most elements' outer s, or in no orbital, as between the atoms. Most metals' empty p shells aren't projected on, so their neighbours' counts and shares take in part of that weight.", "The empty d shells of Sr and Ca are projected on for the shares, and not for the counts.", "The d shells of Sr and Ca are wide enough to take in part of the neighbours' states, so their weight in the filled states can be too high.", "The remaining notes are on the crystal's structure and ground state.", "In our tests on five chlorides and bromides, the gap in r²SCAN with a U was up to 1.5 eV too narrow.", "r²SCAN+U+rVV10 can choose the wrong magnetic order, or give one to a crystal that really has none."], "caution": "The crystal's structure or ground state is in some doubt; see the notes after the results.", "values": {"filled_shells": {"Mn 3d": {"electrons_per_atom": 5.2, "centre_eV": -2.51, "lower_mark_eV": -3.7, "upper_mark_eV": -0.4}, "Cl 3p": {"electrons_per_atom": 5.8, "centre_eV": -1.84, "lower_mark_eV": -3.1, "upper_mark_eV": -0.8}}, "shares_within_0.3_eV_of_the_valence_band_top_percent": {"Cl 3p": 61, "Mn 3d": 35, "Ca 3d": 2, "the rest": 2}, "shares_within_0.3_eV_of_the_conduction_band_bottom_percent": {"Mn 3d": 87, "Ca 3d": 4, "Sr 4d": 2, "Cl 3p": 2, "the rest": 6}, "shares_of_the_highest_filled_state_percent": {"Cl 3p": 65, "Mn 3d": 33, "the rest": 2}, "shares_of_the_lowest_empty_state_percent": {"Mn 3d": 70, "Sr 4d": 12, "Ca 3d": 6, "Cl 3p": 1, "the rest": 11}, "other_spins_edge_below_the_valence_band_top_eV": 0.63, "other_spins_edge_above_the_conduction_band_bottom_eV": 0.12, "top_and_bottom_have_opposite_spins": true}, "structure": {"cell": {"a": 6.139, "b": 8.23, "c": 6.409, "beta": 90.35}, "sites": [["Sr", "1a", 0, 0, 0], ["Ca", "2l", 0.5, 0.2607, 0.5], ["Mn", "1b", 0, 0.5, 0], ["Cl", "2m", 0.2676, 0, 0.6405], ["Cl", "2n", 0.2499, 0.5, 0.6726], ["Cl", "4o", 0.236, 0.2769, 0.156]], "relaxed_in": "r²SCAN+U+rVV10 (U = 1.7 eV on Mn)", "starting_structure": "a calculated one from the Alexandria database"}, "ground_state": {"method": "r²SCAN+U+rVV10", "program": "our DFT code", "energy_above_hull_meV_per_atom": 39, "magnetic_order": "ferromagnetic", "kind_of_order_is_decided_in_this_method": false}, "notes_on_the_results": {"notes": ["The remaining notes are on the crystal's structure and ground state.", "The magnetic order is undecided, since the lowest states are too close to rank with confidence.", "The gap depends on the order: in r²SCAN+U+rVV10 and on the same k-points, another state, with opposed spins and no net moment, has a gap that is 0.13 eV wider."]}, "run_times": {"this_property": ["Our DFT code, r²SCAN+U+rVV10 single point with density of states, 2 runs (12 atoms, 48 k-points, 567-point k-mesh for the density of states, spin-polarised): 85 to 91 s each on 16 vCPUs (Intel Xeon).", "Of these, the runs added for the analysis of the shells (methods run: r²SCAN+U+rVV10) used 23 vCPU-minutes.", "Of these, the runs added for the analysis of the band edges (methods run: r²SCAN+U+rVV10) used 24 vCPU-minutes.", "A calculation may also rest on runs that weren't added for it."]}}